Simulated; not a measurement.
{"formula": "Sr2PdO4", "space_group": "I4/mmm", "property": "orbital make-up of the electronic states", "method": {"name": "r²SCAN, with Löwdin's projections of the states", "program": "our DFT code", "known_error": "In our tests on 61 crystals, our DFT code and VASP agreed within 0.05 eV on a centre and 1 point on a share nine times in ten, but another choice of orbitals often changes a share by 10 to 60% of itself, and typically moves a centre by 0.1 eV, or by 0.3 for an early metal's d and 0.7 for a metal's p."}, "notes": ["Our DFT code projects the states on free atoms' orbitals, made orthogonal by Löwdin's method, and our own script averages over energy, so counts and shares are approximate.", "A shell's centre is the mean energy of the middle 80% of its filled states, over all its element's atoms, and its marks are the means around their 10% and 90% points. Its count includes its share of the bonds, so a formally empty shell has one too.", "What a shell has below the lowest energy that is counted, as in the 2s bands of N, O and F, is left out, so its count can be short.", "Energies are from the Fermi level, and states are counted down to −12 eV. A shell may have gaps between its marks, so its centre is a mean and needn't be a level. Weight in a distant band can pull a mark far out, and the centre too.", "Densities of states are of both spins, and are converged to about 5%, except beside narrow peaks and in dips. Those at the Fermi level are averaged over about 0.1 eV, so beside a steep edge they take in its tail.", "The rest of the states lies in shells that aren't named, such as most elements' outer s, or in no orbital, as between the atoms. Most metals' empty p shells aren't projected on, so their neighbours' counts and shares take in part of that weight.", "The empty d shell of Sr is projected on for the shares, and not for the counts.", "The d shell of Sr is wide enough to take in part of the neighbours' states, so its weight at the Fermi level can be too high."], "structure": {"cell": {"a": 3.944, "c": 12.483}, "sites": [["Sr", "4e", 0, 0, 0.357], ["Pd", "2a", 0, 0, 0], ["O", "4c", 0, 0.5, 0], ["O", "4e", 0, 0, 0.162]], "relaxed_in": "r²SCAN", "starting_structure": "a calculated one from the Alexandria database"}, "values": {"filled_shells": {"Pd 4d": {"electrons_per_atom": 7.8, "centre_eV": -3.89, "lower_mark_eV": -6.1, "upper_mark_eV": -0.3}, "O 2p": {"electrons_per_atom": 5.1, "centre_eV": -2.04, "lower_mark_eV": -5.2, "upper_mark_eV": -0.4}}, "states_at_the_fermi_level_per_eV_per_atom": 0.38, "mean_states_per_eV_per_atom_in_ranges_from_the_fermi_level": {"−1.5 to 0 eV": 1.18, "−0.3 to 0 eV": 1.17, "0 to 0.3 eV": 0.12, "0 to 1.5 eV": 0.1}, "shares_at_the_fermi_level_percent": {"O 2p": 56, "Pd 4d": 37, "Sr 4d": 3, "the rest": 4}, "states_at_the_fermi_level_per_eV_per_atom_of_its_element": {"Sr 4d": 0.036, "Pd 4d": 0.98, "O 2p": 0.37}}, "ground_state": {"method": "r²SCAN", "program": "our DFT code", "energy_above_hull_meV_per_atom": 50, "magnetic_order": "none"}, "notes_on_the_results": {"notes": ["Within 1.5 eV of the Fermi level the density of states, per eV and atom and averaged over about 0.1 eV, is highest (1.48) at −0.25 eV. It stays above half of that from −1.78 to −0.08 eV, which reaches beyond those 1.5 eV. Within 1.5 eV of the Fermi level it is lowest (0.070) at +1.20 eV."]}, "run_times": {"this_property": ["Our DFT code, r²SCAN single point with density of states, 2 runs (7 atoms, 10×10×10 k-mesh, 18×18×18 k-mesh for the density of states): 10 to 13 s each on 16 vCPUs (AMD EPYC).", "Of these, the runs added for the analysis of the shells (methods run: r²SCAN) used 2.7 vCPU-minutes.", "Of these, the runs added for the analysis of the Fermi level (methods run: r²SCAN) used 3.5 vCPU-minutes.", "A calculation may also rest on runs that weren't added for it."]}}